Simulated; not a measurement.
{"formula": "La2MnIr4P3", "space_group": "P-4m2", "property": "Bader charges", "method": {"name": "r²SCAN, with Bader's analysis of the density", "program": "our DFT code", "known_error": "In our tests on over 100 crystals, our DFT code's and VASP's mean charges of an element differed by 0.01 e in the median, and by about 0.3 e at most, in perchlorates, where our DFT code's match a calculation with all the electrons."}, "notes": ["Sites are numbered by element in the order of the structure's list, and are given only where an element's atoms differ by 0.05 e or more.", "A Bader charge is not an oxidation state: in a salt it's usually smaller, and in an alloy it also counts how the atoms share the space.", "Our own script averages the atoms' charges, and gives any maximum of the density on a bond between two like atoms of a non-metal or metalloid to those atoms.", "Electrons between the atoms, as in an electride, count as an atom's unless the density has a maximum there.", "The values leave out spin–orbit coupling.", "The remaining notes are on the crystal's structure and ground state.", "r²SCAN can give a metal moments that are too large, or that the real one lacks, and can choose the wrong order."], "structure": {"cell": {"a": 4.142, "c": 10.003}, "sites": [["La", "2g", 0, 0.5, 0.2482], ["Mn", "1a", 0, 0, 0], ["Ir", "1c", 0.5, 0.5, 0.5], ["Ir", "1d", 0, 0, 0.5], ["Ir", "2g", 0, 0.5, 0.8712], ["P", "1b", 0.5, 0.5, 0], ["P", "2g", 0, 0.5, 0.6354]], "relaxed_in": "r²SCAN", "starting_structure": "a calculated one from the Alexandria database"}, "values": {"mean_charges_e": {"La": 1.59, "Mn": 0.73, "Ir": -0.75, "P": -0.3}, "charges_of_unlike_sites_e": {"Ir1": -0.47, "Ir2": -0.46, "Ir3": -1.03, "P1": -0.38, "P2": -0.26}, "mean_basin_volumes_Å3": {"La": 19.0, "Mn": 10.9, "Ir": 19.6, "P": 14.8}}, "ground_state": {"method": "r²SCAN", "program": "our DFT code", "energy_above_hull_meV_per_atom": 60, "magnetic_order": "antiferromagnetic"}, "run_times": {"this_property": ["Our DFT code, r²SCAN single point with Bader charges (20 atoms, 288 k-points, spin-polarised): 65 s on 16 vCPUs (AMD EPYC)."]}}